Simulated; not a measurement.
{"material": "amorphous Si₄₂C₄₀H₁₈ at 2.102 g/cm³", "family": "covalent amorphous films", "design": {"base": "Si", "second": "H", "second_percent": 18, "third": "C", "third_percent": 40, "fourth": null, "fourth_percent": 0, "packing": 86}, "nominal_atomic_percent": {"C": 40.0, "H": 18.0, "Si": 42.0}, "method": "One cell of this glass, which learned potentials quenched from the melt and DFT then relaxed. One cell's values scatter about the glass's. Springs hindered gas molecules from forming while it was hot, and where there is Si they also hinder any O from bonding to C or H. The density is an input. So fast a quench leaves far more dangling bonds than a real film has, and the composition may really crystallise or unmix. VASP then calculated the cells in r²SCAN+rVV10 at one k-point, without spin. A cell counts as relaxed if no force is over 0.15 eV/Å. A learned potential proposes how the ions follow a strain or a field, and directions in which it slides are pinned. That can leave one cell's modulus a fifth too high. The moduli are Voigt's averages, an upper bound. Neighbours are counted within 0.4 Å of the sum of their covalent radii but not across four-membered rings, and their means are over the atoms other than hydrogen. The mean bond length averages each kind of bond's median, and leaves out bonds to hydrogen. The formation energy is from the elements' crystals and molecules, whose runs had their own cutoff and k-meshes, with no correction. The electrons' responses are plain r²SCAN's. The spectrum is of independent electrons on a finer mesh, with the empty bands raised by HSE06's shift. The index is at 633 nm, from ε∞ in a finite field, with that spectrum's dispersion. A defect's absorption can pull a cell's index below √ε∞.", "check_against_measurements": {"summary": "Against measurements on deposited films, at their measured densities, this method's mean error, and its root-mean-square error in a change, were: Young's modulus 15% high and 31% (9 cases, and 4 with no value); index 31% high and 76% (10 cases, and 7 with no value); dielectric constant κ 4% low and 23% (13 cases, and 1 with no value). Over amorphous materials of all sorts, they were 1% high and 2% for 50 bond lengths, and 1% high and 13% for 53 coordination numbers. The index did no better than predicting no change. No formation energy or thermal conductivity was compared.", "properties": {"Young's modulus": {"bar": "missed, with an error in a change of 31%, against a bar of 22% and 143% for predicting no change", "least_change_taken_as_resolved": "37%"}, "dielectric constant κ": {"bar": "missed, with an error in a change of 23%, against a bar of 15% and 40% for predicting no change", "least_change_taken_as_resolved": "27%"}, "mean bond length": {"bar": "missed, with an error in a change of 2.7% among films, against a bar of 2% and 22% for predicting no change", "least_change_taken_as_resolved": "4%"}, "mean coordination number": {"bar": "missed, with an error in a change of 13% (15% among films), against a bar of 10% and 69% for predicting no change", "least_change_taken_as_resolved": "17%"}}, "failed": {"refractive index": "an error in a change of 76%, against a bar of 3.5% and 18% for predicting no change"}}, "atoms_in_the_cell": {"C": 44, "H": 20, "Si": 47}, "density_g_per_cm3": 2.102, "youngs_modulus_gpa": 139.698, "mean_coordination": 3.912, "mean_bond_length_angstrom": 1.925, "formation_energy_ev_per_atom": 0.165, "pressure_gpa": -8.611, "static_dielectric_constant": 8.715, "refractive_index": 2.426, "bulk_modulus_gpa": 62.992, "shear_modulus_gpa": 61.793, "electronic_dielectric_constant": 5.394, "hse06_gap_between_levels_at_gamma_ev": 1.613, "failures": [], "structure_from_the_learned_potential": {"cubic_cell_side_angstrom": 11.386, "positions_angstrom": {"C": [[0.273, 6.159, 10.46], [8.818, 5.548, 2.614], [7.313, 10.542, 4.981], [11.357, 3.127, 0.358], [9.163, 1.805, 1.417], [4.027, 11.223, 4.496], [9.847, 0.783, 4.665], [3.548, 0.009, 10.333], [1.086, 10.407, 5.83], [9.964, 9.155, 5.799], [2.781, 2.064, 1.017], [0.805, 4.355, 6.034], [7.642, 8.5, 7.564], [5.516, 9.279, 3.284], [5.444, 0.464, 1.48], [6.907, 0.928, 10.65], [5.17, 9.199, 10.407], [11.378, 6.79, 4.295], [8.637, 8.174, 3.221], [2.559, 8.921, 3.464], [9.254, 6.136, 5.848], [10.888, 4.157, 8.815], [10.037, 5.41, 1.807], [1.141, 7.276, 1.618], [7.284, 7.282, 0.39], [1.613, 4.439, 2.864], [0.36, 7.181, 7.683], [8.59, 0.079, 7.413], [11.38, 1.656, 7.075], [11.239, 9.796, 3.045], [10.172, 8.607, 0.373], [8.978, 6.742, 9.063], [1.862, 8.784, 10.431], [10.142, 3.557, 4.061], [0.536, 0.001, 0.209], [3.904, 7.326, 1.396], [10.786, 9.893, 8.726], [9.731, 1.333, 9.702], [8.395, 4.012, 10.763], [1.126, 1.89, 4.457], [2.632, 9.951, 2.17], [0.666, 1.485, 2.968], [8.122, 10.263, 1.638], [8.046, 9.795, 9.936]], "H": [[6.014, 3.31, 9.5], [5.976, 10.552, 8.256], [3.384, 9.473, 8.254], [6.92, 5.793, 7.339], [7.412, 4.313, 4.676], [1.991, 4.016, 10.105], [6.369, 6.566, 2.931], [5.122, 9.267, 6.152], [4.348, 6.855, 4.116], [2.767, 6.472, 9.16], [4.937, 6.53, 10.454], [7.446, 1.981, 5.499], [4.842, 3.008, 2.618], [8.397, 3.173, 8.111], [3.334, 3.646, 4.958], [1.984, 3.119, 8.201], [5.852, 3.124, 0.472], [2.525, 5.142, 0.42], [2.705, 1.167, 6.717], [6.6, 5.661, 9.665]], "Si": [[10.317, 0.458, 8.119], [8.216, 0.72, 5.602], [0.658, 3.356, 7.575], [1.88, 3.65, 4.651], [10.651, 6.057, 8.892], [7.634, 6.861, 2.225], [2.3, 0.762, 11.27], [1.489, 7.176, 9.418], [4.414, 10.735, 2.709], [0.042, 6.026, 6.071], [7.855, 5.925, 10.386], [10.091, 1.815, 3.095], [6.487, 9.36, 8.989], [3.416, 9.693, 9.732], [9.738, 9.321, 2.101], [0.881, 8.089, 3.26], [1.406, 0.864, 6.086], [10.895, 2.354, 5.344], [9.354, 3.181, 9.255], [4.22, 7.963, 3.137], [2.416, 8.448, 0.87], [11.254, 5.052, 3.261], [5.242, 11.256, 11.021], [9.681, 7.592, 4.735], [5.319, 7.564, 0.051], [5.451, 10.16, 4.999], [10.984, 6.879, 0.65], [1.314, 2.863, 1.785], [0.147, 9.716, 10.586], [6.795, 2.855, 10.671], [9.071, 8.711, 8.862], [8.162, 0.236, 9.413], [2.427, 5.897, 1.681], [9.591, 3.692, 0.844], [7.536, 0.586, 1.093], [4.442, 2.025, 1.585], [11.359, 9.029, 7.138], [0.573, 4.287, 10.384], [7.361, 9.592, 3.286], [10.585, 1.397, 0.004], [10.819, 10.484, 4.753], [0.961, 11.078, 2.145], [2.615, 10.182, 4.794], [8.113, 6.669, 7.304], [8.784, 4.806, 4.414], [8.287, 9.789, 6.451], [8.26, 8.966, 0.156]]}}, "structure_relaxed_by_dft": {"cubic_cell_side_angstrom": 11.386, "positions_angstrom": {"C": [[0.289, 6.156, 10.456], [8.894, 5.63, 2.592], [7.324, 10.545, 4.97], [11.318, 3.156, 0.402], [9.135, 1.777, 1.423], [4.028, 11.226, 4.468], [9.869, 0.801, 4.679], [3.526, 0.012, 10.303], [1.104, 10.385, 5.84], [9.974, 9.156, 5.8], [2.768, 2.093, 0.979], [0.747, 4.287, 6.027], [7.648, 8.498, 7.556], [5.531, 9.253, 3.287], [5.43, 0.442, 1.466], [6.881, 0.937, 10.633], [5.157, 9.223, 10.388], [0.018, 6.784, 4.307], [8.653, 8.143, 3.223], [2.564, 8.913, 3.463], [9.306, 6.13, 5.873], [10.875, 4.149, 8.824], [10.087, 5.497, 1.84], [1.135, 7.265, 1.617], [7.263, 7.296, 0.371], [1.629, 4.438, 2.871], [0.367, 7.171, 7.692], [8.582, 0.086, 7.41], [0.013, 1.631, 7.095], [11.241, 9.793, 3.043], [10.178, 8.619, 0.354], [8.978, 6.753, 9.074], [1.86, 8.774, 10.431], [10.139, 3.564, 4.035], [0.532, 0.005, 0.209], [3.899, 7.326, 1.382], [10.791, 9.896, 8.725], [9.728, 1.335, 9.704], [8.368, 4.01, 10.76], [1.14, 1.888, 4.46], [2.63, 9.95, 2.152], [0.663, 1.48, 2.965], [8.117, 10.247, 1.636], [8.048, 9.816, 9.93]], "H": [[5.949, 3.344, 9.532], [5.956, 10.551, 8.236], [3.356, 9.459, 8.227], [6.938, 5.766, 7.331], [7.415, 4.394, 4.639], [1.97, 3.961, 10.163], [6.377, 6.49, 2.905], [5.134, 9.269, 6.155], [4.339, 6.83, 4.106], [2.805, 6.466, 9.167], [4.932, 6.55, 10.414], [7.458, 1.996, 5.462], [4.804, 2.937, 2.677], [8.358, 3.175, 8.121], [3.356, 3.713, 4.993], [1.994, 3.144, 8.247], [5.89, 3.16, 0.525], [2.514, 5.121, 0.407], [2.718, 1.159, 6.762], [6.577, 5.674, 9.656]], "Si": [[10.326, 0.445, 8.125], [8.232, 0.731, 5.597], [0.664, 3.326, 7.607], [1.91, 3.637, 4.654], [10.651, 6.059, 8.905], [7.615, 6.886, 2.191], [2.286, 0.766, 11.251], [1.515, 7.162, 9.413], [4.417, 10.707, 2.699], [0.011, 6.006, 6.09], [7.841, 5.932, 10.376], [10.103, 1.805, 3.108], [6.492, 9.365, 8.974], [3.389, 9.692, 9.709], [9.74, 9.316, 2.093], [0.888, 8.09, 3.256], [1.43, 0.855, 6.091], [10.934, 2.421, 5.363], [9.339, 3.179, 9.251], [4.217, 7.952, 3.134], [2.408, 8.447, 0.874], [11.288, 5.064, 3.284], [5.229, 11.263, 10.995], [9.713, 7.597, 4.748], [5.298, 7.579, 0.029], [5.451, 10.167, 4.996], [11.0, 6.905, 0.616], [1.308, 2.861, 1.798], [0.149, 9.716, 10.577], [6.751, 2.863, 10.679], [9.086, 8.727, 8.866], [8.153, 0.254, 9.402], [2.415, 5.878, 1.678], [9.527, 3.612, 0.833], [7.52, 0.57, 1.091], [4.403, 1.985, 1.617], [11.384, 9.03, 7.135], [0.552, 4.292, 10.404], [7.365, 9.589, 3.284], [10.575, 1.387, 0.005], [10.834, 10.49, 4.761], [0.964, 11.077, 2.143], [2.614, 10.189, 4.772], [8.122, 6.664, 7.319], [8.825, 4.82, 4.452], [8.292, 9.791, 6.436], [8.259, 8.971, 0.144]]}}, "run_times": ["melt and quenches on learned NEPs in LAMMPS, and an anneal on PET-MAD-S 1.6, 6 runs (110 to 112 atoms): 4,125 to 5,482 s each on 4 vCPUs (AMD EPYC).", "r²SCAN+rVV10 relaxation in VASP, 5 runs (110 to 112 atoms): 459 to 1,306 s each on 16 vCPUs (AMD EPYC, Intel Xeon).", "r²SCAN response to a field in VASP, 3 runs (111 to 112 atoms): 1,269 to 2,100 s each on 16 vCPUs (AMD EPYC).", "r²SCAN response to a field in VASP (again, by damped steps, as the Born charges had missed their sum rule), 3 runs (111 to 112 atoms): 2,224 to 3,760 s each on 16 vCPUs (AMD EPYC).", "r²SCAN+rVV10 force constants in VASP, 3 runs (111 to 112 atoms): 608 to 850 s each on 16 vCPUs (AMD EPYC).", "r²SCAN+rVV10 elastic constants in VASP, 5 runs (110 to 112 atoms): 1,040 to 1,854 s each on 16 vCPUs (AMD EPYC, Intel Xeon).", "HSE06 levels in VASP, 3 runs (111 to 112 atoms): 113 to 128 s each on 16 vCPUs (AMD EPYC, Intel Xeon).", "r²SCAN optical spectrum in VASP, 3 runs (111 to 112 atoms): 358 to 451 s each on 16 vCPUs (AMD EPYC, Intel Xeon)."]}